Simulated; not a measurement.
{"title": "The residual resistivity of Al3Lu (L12) with a long-range order of 0.74", "composition, at.%": {"Lu": 25.0, "Al": 75.0}, "the perfect crystal": "Al3Lu (L12), Pm-3m (221)", "series": ["The residual resistivity of Al3Lu (L12) as it loses its order", "The residual resistivity of aluminides with a long-range order of about 0.75"], "method": "The Kubo–Greenwood formula, summed by our own script on the levels and velocities of plane-wave PAW DFT in VASP 6.6.1, in r²SCAN, PBEsol and LDA, all on structures that PBEsol relaxed at 400 eV on 2×2×2 k-points. Each method has one self-consistent run on each cell, on 8 other inequivalent k-points, at 400 eV, with a Gaussian smearing of 0.1 eV and the PBE PAW datasets Al and Lu_3. The runs have no spin, and no moments were tried. A periodic cell conducts perfectly by itself, so each one's conductivity, as a mean over directions, was summed with an added scattering rate η of 0.1 to 0.5 eV (a Lorentzian's half width), and fitted to 1/(ρ + aη) + cη. The result is the cells' mean ρ, and the extrapolation is our own. The atoms are at rest, so it leaves out phonons, as well as grain boundaries, surfaces, spin–orbit coupling and localisation beyond the cell.", "structures found by": "Three supercells of different shapes each had 52 Lu and 156 Al sites. In each, 10 random atoms of each element swapped places. The long-range order is 1 less the shares of each element's sites that hold the other, so that 0 is random. Each cell was shaken and relaxed on the learned potential PET-MAD, and PBEsol then relaxed its atoms and its cell. The disorder is frozen in, and wasn't annealed. We didn't calculate whether the crystal would hold so much, or would hold it in this form, so a real film may instead have other defects, clusters or a second phase.", "our tests": "We compared about 680 of our results with about 3 defects for each 100 sites, in PBEsol, with the dilute limit by another method and program, which they needn't match exactly. In hosts with ample carriers, about 530 defects with no spin gave a median of 0.99 times that limit, with four fifths between 0.78 and 1.22 times, and all between 0.3 and 2.5. Another 70 weak scatterers, whose limit is under 5 µΩ·cm, gave 0.8 to 2.3 times, and 34 that were run with spin 0.2 to 1.9. In semimetals and other hosts with few carriers, 46 gave 0.1 to 3.3 times. That leaves out the cases that we call unresolved and ten whose guests lay in another place, and no larger amount was compared. The functionals share these errors, so their spread is no bound on them.", "lab check": "This method narrowly passed its lab check on crystals. r²SCAN (or PBEsol, for three with moments) was off by a factor of 1.32 on average, where our limit for passing is 1.35, against the measured residual resistivities of 21 crystals with 2 to 26% of vacancies or solutes. It gave 0.6 to 1.3 times the measured value, but 3.5 times for one nitride whose perfect crystal is unstable. It put in the right order all ten pairs that differ only in amount, and whose measured values differ by over 20%. None had interstitials or exchanged atoms, and none was of NiAl, TiN, Ru, Mo, Rh or Ir.", "results": {"r²SCAN": {"the residual resistivity, in µΩ·cm": 81.4, "the same from each cell alone, µΩ·cm": [86.9, 80.8, 76.4], "the same from η of 0.2 to 0.6 eV, µΩ·cm": 82.8, "the same for the perfect crystal, which should give zero, µΩ·cm": 0.4, "states at the Fermi level, per eV and atom": 0.4, "the perfect crystal's states there": 0.29, "energy over the perfect crystal, eV per atom": 0.151}, "PBEsol": {"the residual resistivity, in µΩ·cm": 80.9, "the same from each cell alone, µΩ·cm": [84.7, 80.8, 77.2], "the same from η of 0.2 to 0.6 eV, µΩ·cm": 82.2, "the same for the perfect crystal, which should give zero, µΩ·cm": 0.9, "states at the Fermi level, per eV and atom": 0.43, "the perfect crystal's states there": 0.34, "energy over the perfect crystal, eV per atom": 0.14}, "LDA": {"the residual resistivity, in µΩ·cm": 82.6, "the same from each cell alone, µΩ·cm": [86.0, 82.7, 79.2], "the same from η of 0.2 to 0.6 eV, µΩ·cm": 83.8, "the same for the perfect crystal, which should give zero, µΩ·cm": 1.0, "states at the Fermi level, per eV and atom": 0.43, "the perfect crystal's states there": 0.34, "energy over the perfect crystal, eV per atom": 0.146}}, "the methods' range, as % of their mean": 2, "each element's rough share of the states at the Fermi level within the atoms' spheres, in r²SCAN, %": {"Lu": 68, "Al": 32}, "the relaxed cells, in PBEsol": {"density, g/cm³": 5.72, "the perfect crystal's density, g/cm³": 5.88, "swelling over the perfect crystal with as many sites, % by volume (unsure by 0.5 points or more)": 2.8, "the largest principal strain of any cell against the perfect crystal, at equal volumes, % (unsure by up to 2 points)": 0.9, "rms move of the atoms from their sites, Å": 0.2, "shortest and typical distance from an atom of the first element to the nearest of the second, Å": {"Lu–Lu": [2.97, 3.17], "Lu–Al": [2.82, 2.91], "Al–Al": [2.59, 2.82]}}, "the first cell": {"vectors, Å": [[0.021, -12.549, -8.482], [-0.043, -8.366, 12.723], [-16.793, -0.007, 0.053]], "atoms, Å": [["Al", -12.55, -16.75, 0.13], ["Al", -12.6, -14.71, 2.1], ["Al", -10.5, -14.69, 0.03], ["Al", -10.52, -16.73, 2.1], ["Al", -12.8, -14.72, 6.43], ["Al", -10.46, -14.72, 4.23], ["Al", -10.46, -16.89, 6.17], ["Al", -12.53, -10.53, -1.93], ["Al", -10.3, -10.64, -4.39], ["Al", -10.37, -12.49, -2.1], ["Al", -12.66, -10.4, 2.12], ["Al", -10.47, -10.59, 0.17], ["Al", -10.45, -12.64, 2.12], ["Al", -12.69, -10.54, 6.41], ["Al", -10.53, -12.54, 6.3], ["Al", -12.83, -10.45, 10.69], ["Al", -10.42, -10.45, 8.23], ["Al", -10.42, -3.45, -2.07], ["Al", -12.75, -6.26, -1.98], ["Al", -10.5, -14.69, 7.86], ["Al", -10.15, -9.11, -2.17], ["Al", -11.83, -8.22, -0.35], ["Al", -12.69, -6.26, 2.2], ["Al", -10.49, -6.14, 0.68], ["Al", -10.68, -8.31, 2.24], ["Al", -12.53, -6.18, 6.57], ["Al", -10.5, -6.2, 4.36], ["Al", -10.46, -8.29, 6.46], ["Al", -12.48, -18.85, 2.13], ["Al", -10.47, -6.29, 8.58], ["Al", -12.6, -2.08, 2.26], ["Al", -10.49, -2.01, 0.35], ["Al", -10.48, -4.07, 2.4], ["Al", -12.58, -14.68, -2.01], ["Al", -10.46, -14.59, -4.1], ["Al", -10.53, -16.74, -1.98], ["Al", -12.61, -10.43, -6.34], ["Al", -10.51, -18.88, 4.17], ["Al", -10.48, -12.56, -6.29], ["Al", -8.42, -14.67, 2.11], ["Al", -6.41, -14.65, -0.01], ["Al", -6.31, -16.71, 2.09], ["Al", -8.45, -16.77, 4.1], ["Al", -8.35, -14.73, 6.15], ["Al", -6.3, -14.7, 4.17], ["Al", -6.37, -16.63, 6.18], ["Al", -8.38, -12.6, -4.25], ["Al", -8.04, -10.59, -2.01], ["Al", -6.5, -10.49, -4.34], ["Al", -6.44, -12.77, -2.14], ["Al", -8.41, -12.63, 0.04], ["Al", -8.41, -10.51, 2.16], ["Al", -6.42, -10.44, 0.34], ["Al", -6.38, -12.6, 2.11], ["Al", -8.31, -10.5, 6.42], ["Al", -6.33, -10.47, 4.26], ["Al", -6.23, -12.55, 6.34], ["Al", -8.04, -10.55, 10.51], ["Al", -6.16, -10.67, 8.45], ["Al", -6.21, -4.35, -2.18], ["Al", -6.11, -14.55, 8.16], ["Al", -8.4, -6.08, 2.45], ["Al", -6.43, -6.17, 0.51], ["Al", -6.36, -8.36, 2.27], ["Al", -8.42, -6.26, 6.47], ["Al", -6.34, -6.19, 4.35], ["Al", -6.31, -8.4, 6.43], ["Al", -8.26, -8.41, 8.42], ["Al", -8.42, -18.83, 2.17], ["Al", -6.35, -6.29, 8.48], ["Al", -6.44, -8.34, 10.56], ["Al", -8.48, -2.13, 2.37], ["Al", -6.19, -2.23, -0.06], ["Al", -6.34, -4.06, 2.25], ["Al", -8.47, -4.15, 4.5], ["Al", -8.47, -14.62, -2.08], ["Al", -6.39, -14.7, -4.18], ["Al", -6.38, -4.23, 6.36], ["Al", -8.18, -0.44, 0.05], ["Al", -6.34, -18.76, 3.9], ["Al", -6.37, -12.89, -6.35], ["Al", -4.2, -14.68, 2.11], ["Al", -2.11, -14.65, 0.05], ["Al", -2.11, -16.74, 2.04], ["Al", -4.13, -14.63, 6.27], ["Al", -2.09, -14.65, 4.15], ["Al", -2.1, -16.69, 6.19], ["Al", -2.22, -10.57, -3.42], ["Al", -2.16, -12.81, -2.06], ["Al", -4.19, -10.43, 2.08], ["Al", -2.11, -12.51, 2.07], ["Al", -4.2, -10.54, 6.4], ["Al", -2.12, -10.48, 4.24], ["Al", -2.11, -12.58, 6.31], ["Al", -3.94, -12.65, 8.37], ["Al", -4.28, -10.55, 10.54], ["Al", -2.19, -10.5, 8.46], ["Al", -2.13, -4.06, -2.11], ["Al", -3.95, -6.19, -2.31], ["Al", -1.78, -6.49, -4.31], ["Al", -2.06, -8.22, -2.12], ["Al", -4.23, -6.21, 2.28], ["Al", -2.08, -6.22, 0.08], ["Al", -2.13, -8.35, 2.11], ["Al", -4.23, -6.28, 6.36], ["Al", -2.14, -6.24, 4.25], ["Al", -2.14, -8.38, 6.35], ["Al", -4.2, -18.82, 2.02], ["Al", -2.15, -6.26, 8.44], ["Al", -2.2, -8.45, 10.56], ["Al", -4.13, -2.05, 2.11], ["Al", -2.14, -2.02, 0.05], ["Al", -2.13, -4.15, 2.16], ["Al", -4.24, -14.66, -2.14], ["Al", -2.09, -14.52, -4.29], ["Al", -2.1, -16.7, -2.13], ["Al", -4.86, -10.51, -6.51], ["Al", -2.11, -18.82, 3.85], ["Al", -16.8, -14.67, 2.14], ["Al", -14.64, -14.72, 0.03], ["Al", -14.67, -16.74, 2.11], ["Al", -16.79, -14.71, 6.36], ["Al", -14.74, -14.7, 4.25], ["Al", -14.66, -16.76, 6.37], ["Al", -16.54, -10.22, -2.03], ["Al", -14.65, -10.14, -4.1], ["Al", -14.63, -12.52, -2.01], ["Al", -0.03, -10.45, 2.06], ["Al", -14.61, -10.44, 0.17], ["Al", -14.71, -12.57, 2.15], ["Al", -0.05, -10.47, 6.34], ["Al", -14.69, -10.46, 4.28], ["Al", -14.74, -12.64, 6.48], ["Al", -16.79, -10.48, 10.67], ["Al", -14.71, -10.51, 8.53], ["Al", -14.72, -4.25, -2.04], ["Al", -0.42, -9.02, -4.55], ["Al", -0.23, -6.08, -1.99], ["Al", -14.29, -8.45, -1.63], ["Al", -0.02, -6.21, 2.15], ["Al", -14.62, -6.23, 0.12], ["Al", -14.62, -8.35, 2.11], ["Al", -0.18, -6.25, 6.34], ["Al", -14.76, -6.23, 4.2], ["Al", -0.01, -18.81, 2.03], ["Al", -14.63, -6.21, 8.63], ["Al", -14.73, -8.36, 10.61], ["Al", -0.12, -1.94, 2.17], ["Al", -14.7, -2.11, 0.08], ["Al", -14.69, -4.1, 2.2], ["Al", -16.76, -14.65, -2.07], ["Al", -14.7, -14.6, -4.15], ["Al", -14.67, -4.25, 6.48], ["Al", -16.29, -10.5, -6.46], ["Al", -14.65, -18.81, 4.15], ["Al", -14.68, -12.65, -6.3], ["Lu", -12.62, -16.72, 4.21], ["Lu", -12.64, -12.49, -4.17], ["Lu", -12.6, -12.61, 0.08], ["Lu", -12.7, -12.67, 4.26], ["Lu", -10.53, -10.44, 4.25], ["Lu", -12.53, -12.65, 8.6], ["Lu", -12.29, -8.43, -4.1], ["Lu", -12.67, -8.29, 4.33], ["Lu", -12.58, -8.43, 8.56], ["Lu", -10.24, -8.62, 10.66], ["Lu", -12.52, -4.13, 0.08], ["Lu", -12.65, -4.15, 4.36], ["Lu", -12.65, -12.57, -8.38], ["Lu", -8.38, -16.74, 0.04], ["Lu", -8.36, -12.61, 4.24], ["Lu", -8.43, -12.71, 8.45], ["Lu", -8.41, -8.3, -4.37], ["Lu", -9.76, -6.27, -2.07], ["Lu", -6.59, -7.45, -2.06], ["Lu", -8.55, -8.3, 0.24], ["Lu", -8.37, -8.32, 4.36], ["Lu", -8.45, -4.12, 0.08], ["Lu", -8.22, -10.64, -6.65], ["Lu", -4.23, -16.72, -0.05], ["Lu", -4.17, -16.78, 4.16], ["Lu", -4.31, -12.53, -4.23], ["Lu", -4.86, -10.28, -2.04], ["Lu", -4.31, -12.67, 0.04], ["Lu", -2.12, -10.42, -0.24], ["Lu", -4.21, -12.54, 4.17], ["Lu", -4.1, -8.44, -4.44], ["Lu", -4.31, -8.12, 0.14], ["Lu", -4.22, -8.39, 4.27], ["Lu", -4.23, -8.36, 8.46], ["Lu", -4.19, -4.27, 0.04], ["Lu", -4.2, -4.13, 4.29], ["Lu", -4.31, -8.35, 12.65], ["Lu", -2.13, -11.56, -6.22], ["Lu", -0.02, -16.73, -0.03], ["Lu", -16.81, -16.78, 4.21], ["Lu", -16.69, -12.41, -4.06], ["Lu", -16.73, -12.61, 0.04], ["Lu", -16.78, -12.55, 4.24], ["Lu", -0.06, -12.51, 8.49], ["Lu", -15.08, -6.82, -3.93], ["Lu", -16.73, -8.24, 0.1], ["Lu", -0.08, -8.36, 4.18], ["Lu", -14.75, -8.18, 6.45], ["Lu", -0.12, -8.39, 8.53], ["Lu", -0.04, -4.09, 0.1], ["Lu", -0.03, -4.13, 4.23], ["Lu", -16.81, -8.34, 12.68]]}, "run_times": ["relaxations with the learned potential PET-MAD, and not DFT, 4 runs (208 atoms): 25 to 846 s each on 4 vCPUs (AMD EPYC, Intel Xeon).", "PBEsol relaxation, in VASP, 6 runs (208 atoms): 726 to 4,679 s each on 32 vCPUs (AMD EPYC, Intel Xeon).", "r²SCAN single point with optical matrix elements, in VASP, 6 runs (208 atoms): 1,889 to 4,263 s each on 32 vCPUs (AMD EPYC, Intel Xeon).", "PBEsol single point with optical matrix elements, in VASP, 6 runs (208 atoms): 1,538 to 2,389 s each on 32 vCPUs (AMD EPYC, Intel Xeon).", "LDA single point with optical matrix elements, in VASP, 6 runs (208 atoms): 1,355 to 2,451 s each on 32 vCPUs (AMD EPYC, Intel Xeon)."]}